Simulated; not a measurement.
{"formula": "Ta4GeC2P", "space_group": "P-6m2", "property": "relaxed structure and formation energy", "method": {"name": "r²SCAN", "program": "dft", "known_error": "On alloys and other crystals with few anions or none in our tests, it missed measured formation enthalpies by 0.05 eV per atom and volumes by 1.5% on average. Its competing phases and elements may have used any of our builds. Put on one zero, their energies agreed within 0.13 meV per atom in nine of ten, but about one magnetic run in fifty ended in another state."}, "notes": ["A learned potential took the relaxation's first steps, and DFT finished it. No distortion of lower symmetry was looked for, except any that an order of spins or orbitals brings, so the crystal may be unstable against one.", "The values with spin–orbit coupling rest on a further run, with no atom moved. All the others leave it out.", "The hull is built from a list of measured and predicted phases of these elements, in the same method. Most of those were relaxed by a learned potential and then loosely by DFT, which in a few left the potential's cell as it was.", "In our tests the cohesive energies of 22 transition metals missed by 0.4 eV per atom on average, and a compound carries its elements' errors in proportion.", "The states at the Fermi level are averaged over about 0.1 eV.", "A label such as Ta1 counts that element's sites, in the structure's order.", "Our list of phases has no other structure of this formula, so none was compared."], "structure": {"cell": {"a": 3.286, "c": 11.808}, "sites": [["Ta", "2g", 0, 0, 0.3545], ["Ta", "2h", "1/3", "2/3", 0.1605], ["Ge", "1a", 0, 0, 0], ["C", "2i", "2/3", "1/3", 0.2553], ["P", "1d", "1/3", "2/3", 0.5]], "relaxed_in": "r²SCAN", "before_relaxation": {"source": "a calculated one from the Open Quantum Materials Database", "space_group": "P-6m2", "cell": {"a": 3.284, "c": 11.983}, "sites": [["Ta", "2g", 0, 0, 0.3552], ["Ta", "2h", "1/3", "2/3", 0.1627], ["Ge", "1a", 0, 0, 0], ["C", "2i", "2/3", "1/3", 0.2564], ["P", "1d", "1/3", "2/3", 0.5]]}}, "values": {"formation_energy_eV_per_atom": -0.691, "energy_above_hull_meV_per_atom": 14, "cohesive_energy_eV_per_atom": 7.48, "band_gap_eV": 0.0, "states_at_fermi_level_per_eV_per_atom": 0.25, "unenhanced_sommerfeld_coefficient_mJ_per_K2_per_mol_of_atoms": 0.6, "density_g_per_cm3": 12.8, "volume_Å3_per_atom": 13.81, "magnetic_order": "none", "formation_energy_with_spin_orbit_eV_per_atom": -0.688, "band_gap_with_spin_orbit_eV": 0.0, "states_at_fermi_level_with_spin_orbit_per_eV_per_atom": 0.25, "dimensions_of_bonding": 3, "is_polar": false, "nearest_neighbours_Å": {"Ta–C": 2.2, "Ta–P": 2.56, "Ta–Ge": 2.68}, "neighbours": {"Ta1": "3 C at 2.23 Å, 3 P at 2.56 Å and 10 Ta (3 at 2.97, 6 at 3.29 and 1 at 3.44 Å) [TaC₃P₃ octahedron, angles 80 to 95°]", "Ta2": "3 C at 2.20 Å, 3 Ge at 2.68 Å and 9 Ta (3 at 2.97 and 6 at 3.29 Å)", "Ge": "6 Ta at 2.68 Å [trigonal prism]", "C": "6 Ta (3 at 2.20 and 3 at 2.23 Å)", "P": "6 Ta at 2.56 Å"}, "shortest_distances_of_other_pairs_Å": {"Ge–Ge": 3.29}, "lowest_mixture_of_other_formulas": [{"formula": "Ta6C5", "space_group": "P3_112", "share_of_atoms": 0.531, "formation_energy_eV_per_atom": -0.718, "structure_is_by_analogy": true}, {"formula": "TaP", "space_group": "I4_1md", "share_of_atoms": 0.25, "formation_energy_eV_per_atom": -1.028, "structure_is_from": "the Materials Project"}, {"formula": "Ta10Ge6C", "space_group": "P-31m", "share_of_atoms": 0.145, "formation_energy_eV_per_atom": -0.458, "structure_is_by_analogy": true}, {"formula": "Ge", "share_of_atoms": 0.074}], "energy_above_that_mixture_meV_per_atom": 14}, "notes_on_the_results": {"notes": ["Through its 3 C and 3 P, Ta1 shares a face with 1 Ta, edges with 9 Ta, and corners with 9 Ta (Ta–C/P–Ta 136 to 179°). Through its 3 C, Ta2 shares edges with 3 Ta, and corners with 9 Ta (Ta–C–Ta 96 to 179°). That count leaves out Ge.", "The formation energy is relative to bcc Ta, diamond Ge, graphite and black P (measured enthalpies usually start from red P or else from white P, which lies higher).", "No lower state came from starting with parallel spins."]}, "run_times": {"relaxation_and_ground_state": ["The learned potential PET-MAD, first guess at the structure, which DFT may not use (8 atoms): 15 s on 4 vCPUs (AMD EPYC).", "r²SCAN single point, 5 runs (8 atoms): from 8 s (363 k-points, light settings) to 17 s (1,125 k-points) on 4 vCPUs (AMD EPYC), summing to 61 s.", "r²SCAN relaxation (8 atoms, 576 k-points, 5 steps): 25 s on 4 vCPUs (AMD EPYC).", "r²SCAN relaxation (8 atoms, 1,125 k-points, 4 steps): 10 s on 16 vCPUs (AMD EPYC).", "r²SCAN single point with band energies (8 atoms, 576 k-points, bands at 184 k-points): 21 s on 4 vCPUs (AMD EPYC).", "r²SCAN single point with density of states (8 atoms, 243 k-points, 1,944-point k-mesh for the density of states): 14 s on 4 vCPUs (AMD EPYC).", "r²SCAN+SOC single point with density of states (8 atoms, 243 k-points, 1,944-point k-mesh for the density of states): 14 s on 16 vCPUs (AMD EPYC).", "Together these used 15 vCPU-minutes."]}}